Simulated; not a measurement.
{"fragment": "NH2", "formula": "H2N", "covered_by": "(EtCp)*, 3 in the cell, or 1.9 a nm²", "abbreviations": {"EtCp": "ethylcyclopentadienyl, C7H9"}, "face": "Ir(111)", "about": "Part of a network of reactions for the thermal atomic layer deposition of Ir on itself. The slab was cut from the crystal at rev-vdW-DF2's lattice (a = 3.859 Å), and is 11.1 Å thick, with its lowest 67% of atoms held. In rev-vdW-DF2's tests of this slab with Cl, CO and an adatom, a finer k-mesh than the energies' moved an energy of adsorption by up to 0.02 eV (1.0%), a wider cell (where the site was the same) by 0.05 eV (2.3%), and more held layers by 0.06 eV (2.9%), where the percentages are of those energies' mean size.", "method": "Plane-wave PAW DFT in our DFT code. rev-vdW-DF2 made the structures and vibrations, from starts that learned potentials proposed, and r²SCAN+rVV10, optB88-vdW and RPBE are single points on those structures. optB88-vdW is close kin to rev-vdW-DF2, so their agreement shows little. RPBE has no dispersion, so it binds large fragments too weakly, to the slab and to each other. A star marks what is adsorbed. Energies are electronic, with no zero-point energy unless they say so. PET-MAD ran with D3 dispersion. The slab is Ir150, with its lowest 100 atoms held, in a cell of 1.61 nm² by 30 Å, with a dipole correction. Its k-mesh is 2×2 shifted for structures and 3×3 shifted for energies, which are extrapolated from a Gaussian smearing of 0.2 eV. Each energy had a search for lower electronic states. rev-vdW-DF2's also tested for a magnet, and the other methods have spin only where it found one. In a bond or a structure the slab's atoms are marked (s) and the layer's (l), and z is from the slab's highest atom under the layer alone. Atoms count as bonded within 1.22 times the sum of their covalent radii plus 0.1 Å, and hollows of different stacking aren't told apart. Wavenumbers are with the slab held still, so by the reduced mass the stretch of a bond to one of its atoms is too low, by up to about half where that atom is much the lighter. The layer is held still too, so the stretch of a heavy atom's bond to one of its light atoms can be several times too low. The layer's copies are spectators, and whatever the equation names is added to them. Every structure has that same count, which stay whole on the slab but are arranged anew, and its energy is taken against the layer alone, as its own search arranged it, which needn't be the lowest way. What is added can squeeze the spectators into the rest of a small cell, which can cost more than on a wide face at this coverage. Only a metal atom that is added, bare or in a complex, may bond to spectators, and not if one of its ligands is their like. Any other bond to one counts as another species, and so as another step. Whether such a layer would form, or last at a process's temperature, isn't tested here.", "the_layer_alone_in_rev-vdW-DF2": {"copies_by_their_bonds": {"C to 1 Ir (×5)": 3}}, "known_errors": ["Against 9 binding energies of H, O and small molecules on Ru, Rh and Ir, derived from measurements, the mean absolute error was 0.33 eV (29% of the mean size) in rev-vdW-DF2, 0.49 (43%) in r²SCAN+rVV10, 0.33 (29%) in optB88-vdW and 0.29 (25%) in RPBE. In rev-vdW-DF2, all of them were too strong. RPBE's error is mostly that of NH₃ and two alkanes, which it binds too weakly or not at all. In rev-vdW-DF2, 7 differences between them of over 0.2 eV (0.61 on average) were 25% off, and 100% had the right sign. So rev-vdW-DF2 missed our pass mark (0.2 eV and 25%, with differences under 50% off and 85% right in sign). Trends between faces are barely tested. No measured case had a halogen, a precursor or a large ligand, or was on Mo or a compound.", "That check is of clean faces. Among spectators only two values were checked, water's binding among O on Ru and CO's barrier to burning among O on Rh (with 0.44 of a layer, against the measured 0.5), and the mean absolute error was 0.18 eV (20% of the mean size) in rev-vdW-DF2, 0.33 (37%) in r²SCAN+rVV10, 0.18 (21%) in optB88-vdW and 0.27 (30%) in RPBE. These are too few for a pass.", "A lower arrangement may exist. A fragment that is no step's reactant has seldom had such a start.", "Of 161 random states and tops on covered faces, a search twice as long from another seed found one lower by over 0.1 eV for 29 (18%), by 1.12 eV at most, and only a higher one for 25. It found one for 1 of the 2 that had none.", "In 14 random cases with no spin in the narrower cells, VASP's r²SCAN+rVV10 gave the saddles' heights over their two ends within 0.008 eV of this program's on average (1.0% of their mean size), and 0.04 eV at worst."], "search": "The learned potential PET-MAD relaxed 56 starts, and then 48 changes to the lowest. Another learned potential relaxed the lowest again. DFT relaxed 4 of the proposed structures.", "reaction": "NH3(g) → NH2* + 0.5 H2(g)", "its_energy_eV": {"covered": {"rev-vdW-DF2": -0.19, "r²SCAN+rVV10": -0.3, "optB88-vdW": -0.19, "RPBE": 0.61, "range": "0.91 eV, 282% of their mean size (0.11 eV without RPBE)", "signs": "differ, but only by RPBE's"}, "clean": {"rev-vdW-DF2": -0.5, "r²SCAN+rVV10": -0.61, "optB88-vdW": -0.47, "RPBE": 0.08}}, "rise_from_the_clean_face_eV": {"rev-vdW-DF2": 0.31, "r²SCAN+rVV10": 0.31, "optB88-vdW": 0.28, "RPBE": 0.53, "range": "0.25 eV, 70% of their mean size (0.03 eV without RPBE)", "signs": "agree"}, "in_rev-vdW-DF2": {"bonded": "N to 2 Ir", "bonded_on_the_clean_face": "N to 2 Ir", "bonds_to_the_slab_Å": {"N1–Ir(s)": [2.1, 2.12]}, "own_bonds_Å": {"N1–H2": 1.02, "N1–H3": 1.02}, "bader_charge_e": -0.25, "bader_charges_e": {"N1": -0.98, "H2": 0.38, "H3": 0.35}, "work_function_eV": {"the_layer_alone": 3.85, "with_it": 3.67}, "wavenumbers_cm-1": "242 323 488 695 760 770 1476 3334 3439", "to_the_nearest_spectators_Å": ["H3–H(l) 2.07", "H2–H(l) 2.09", "N1–H(l) 3.60"], "structure_Å": "N1 0.00 0.00 1.46; H2 0.02 0.83 2.06; H3 0.04 -0.85 2.03; Ir(s) -1.36 0.07 -0.16; Ir(s) 1.32 0.04 -0.17; H(l) -1.81 -1.66 2.46; H(l) 0.07 2.90 2.38; H(l) 3.26 1.26 2.31"}, "notes": ["Some of the clean face's values are from a cell of another width."], "run_times": ["a search for a fragment's layers with the learned potential PET-MAD (262 atoms): 4,219 s on 16 vCPUs (AMD EPYC).", "anneals by molecular dynamics, and relaxations with a learned potential, and not DFT (198 atoms): 129 s on one shared H100.", "relaxations with a learned potential, and not DFT, 2 runs (198 to 201 atoms): 2 s each on one shared H100.", "rev-vdW-DF2 relaxation of a slab in our DFT code, 9 runs (198 to 201 atoms): 288 to 1,134 s each on 16 vCPUs (AMD EPYC, Intel Xeon).", "a run of our DFT code that needed more memory, 2 runs (198 atoms): 354 to 375 s each on 16 vCPUs (AMD EPYC).", "rev-vdW-DF2 single point on a slab in our DFT code, with a search for lower electronic states, 3 runs (198 to 201 atoms): 757 to 1,759 s each on 32 vCPUs (AMD EPYC, Intel Xeon).", "a search for a fragment's poses with the learned potential PET-MAD (153 atoms): 178 s on 16 vCPUs (AMD EPYC).", "a search for a fragment's poses among spectators with the learned potential PET-MAD (201 atoms): 1,045 s on 16 vCPUs (Intel Xeon).", "r²SCAN+rVV10 single point on a slab in our DFT code, with a search for lower electronic states (198 atoms): 1,107 s on 16 vCPUs (AMD EPYC).", "optB88-vdW single point on a slab in our DFT code, with a search for lower electronic states (198 atoms): 340 s on 16 vCPUs (AMD EPYC).", "RPBE single point on a slab in our DFT code, with a search for lower electronic states (198 atoms): 311 s on 16 vCPUs (AMD EPYC).", "rev-vdW-DF2 single point on a slab in our DFT code, with a search for lower electronic states (198 atoms): 130 s on 16 vCPUs (AMD EPYC).", "rev-vdW-DF2 force constants of an adsorbate by finite differences in our DFT code (201 atoms): 1,037 s on 16 vCPUs (Intel Xeon).", "r²SCAN+rVV10 single point on a slab in our DFT code, with a search for lower electronic states (201 atoms): 529 s on 32 vCPUs (AMD EPYC).", "optB88-vdW single point on a slab in our DFT code, with a search for lower electronic states (201 atoms): 160 s on 32 vCPUs (Intel Xeon).", "RPBE single point on a slab in our DFT code, with a search for lower electronic states (201 atoms): 377 s on 32 vCPUs (Intel Xeon)."]}